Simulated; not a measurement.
{"formula": "Cs2Pb3F8", "space_group": "C2/m", "property": "relaxed structure and formation energy", "method": {"name": "r²SCAN", "program": "dft", "known_error": "On oxides and halides in our tests, it missed measured formation enthalpies by 0.07 eV per atom and volumes by 1% on average. Its competing phases and elements may have used any of our builds. Put on one zero, their energies agreed within 0.13 meV per atom in nine of ten, but about one magnetic run in fifty ended in another state."}, "notes": ["A learned potential took the relaxation's first steps, and DFT finished it. No distortion of lower symmetry was looked for, except any that an order of spins or orbitals brings, so the crystal may be unstable against one.", "The values with spin–orbit coupling rest on a further run, with no atom moved. All the others leave it out. In our tests on four compounds of Pb, formation energies lay 0.12 eV per atom below measured enthalpies on average without the coupling, and 0.03 below with it.", "The hull is built from a list of measured and predicted phases of these elements, in the same method. Most of those were relaxed by a learned potential and then loosely by DFT, which in a few left the potential's cell as it was.", "Without spin–orbit coupling, which lowers free atoms of Tl, Pb, Bi and Po, the cohesive energy is too high.", "A label such as Pb1 counts that element's sites, in the structure's order.", "The formation energy is relative to bcc Cs, fcc Pb and F₂ molecules.", "Our list of phases has no other structure of this formula, so none was compared.", "Without spin–orbit coupling, the gap in r²SCAN of a halide of Tl or Pb is typically about 10% too narrow.", "With spin–orbit coupling a gap in r²SCAN is usually too narrow, so it needn't be nearer the real one than the gap without."], "values": {"formation_energy_eV_per_atom": -2.598, "energy_above_hull_meV_per_atom": 76, "cohesive_energy_eV_per_atom": 3.89, "band_gap_eV": 3.66, "gap_is_direct": false, "least_direct_gap_eV": 3.78, "density_g_per_cm3": 5.24, "volume_Å3_per_atom": 25.33, "magnetic_order": "none", "formation_energy_with_spin_orbit_eV_per_atom": -2.513, "band_gap_with_spin_orbit_eV": 3.4, "least_direct_gap_with_spin_orbit_eV": 3.51, "dimensions_of_bonding": 3, "is_polar": false, "nearest_neighbours_Å": {"Pb–F": 2.4, "Cs–F": 2.95}, "neighbours": {"Cs": "6 F at 2.95 to 3.11 Å [distorted CsF₆ trigonal prism]", "Pb1": "6 F (4 at 2.45 and 2 at 2.49 Å) [PbF₆ octahedron, angles 79 to 101°]", "Pb2": "6 F (2 at 2.40, 2 at 2.44 and 2 at 2.59 Å) [PbF₆ octahedron, angles 77 to 103°]", "F1": "3 Pb (1 at 2.49 and 2 at 2.59 Å) and 1 Cs at 3.09 Å", "F2": "2 Pb at 2.40 Å (103° apart) and 1 Cs at 2.98 Å", "F3": "2 Pb at 2.44 and 2.45 Å (103° apart) and 2 Cs at 2.95 and 3.11 Å"}, "shortest_distances_of_other_pairs_Å": {"Pb–Pb": 3.75}, "lowest_mixture_of_other_formulas": [{"formula": "CsPbF3", "space_group": "Pnma", "share_of_atoms": 0.769, "formation_energy_eV_per_atom": -2.709, "structure_is_by_analogy": true}, {"formula": "PbF2", "space_group": "Fm-3m", "share_of_atoms": 0.231, "formation_energy_eV_per_atom": -2.557, "structure_is_from": "the Materials Project"}], "energy_above_that_mixture_meV_per_atom": 76}, "structure": {"cell": {"a": 13.886, "b": 7.781, "c": 6.537, "beta": 111.18}, "sites": [["Cs", "4i", 0.2817, 0, 0.8393], ["Pb", "2a", 0, 0, 0], ["Pb", "4h", 0, 0.2589, 0.5], ["F", "4i", 0.0932, 0, 0.4055], ["F", "4i", 0.4008, 0, 0.5409], ["F", "8j", 0.1017, 0.2129, 0.8878]], "relaxed_in": "r²SCAN", "before_relaxation": {"source": "a calculated one from the Alexandria database", "space_group": "C2/m", "cell": {"a": 14.038, "b": 7.847, "c": 6.615, "beta": 111.15}, "sites": [["Cs", "4i", 0.2826, 0, 0.8382], ["Pb", "2a", 0, 0, 0], ["Pb", "4h", 0, 0.2591, 0.5], ["F", "4i", 0.0938, 0, 0.404], ["F", "4i", 0.4005, 0, 0.5424], ["F", "8j", 0.1011, 0.214, 0.8878]]}}, "notes_on_the_results": {"notes": ["Through its 6 F, each Pb shares edges with 4 Pb. That count leaves out Cs.", "The CsPbF₃ in the mixture lies 12 meV per atom below a measured form, which is in space group Pm-3m (COD 1525673).", "The relaxed crystal is itself among the listed phases, one from Alexandria.", "No moments survive from a start with parallel spins.", "The band gap is indirect, from the zone-boundary point k = (0.5, 0.5, 0) to the zone-boundary point k = (1, 0, 0). The least direct gap lies at a point near k = (1, 0.07, 0). Here k is in the reciprocal axes of the conventional cell."]}, "run_times": {"relaxation_and_ground_state": ["The learned potential PET-MAD, first guess at the structure, which DFT may not use (13 atoms): 10 s on 4 vCPUs (Intel Xeon).", "r²SCAN single point, 2 runs (13 atoms): 9 s (24 k-points) and 14 s (30 k-points, spin-polarised) on 4 vCPUs (Intel Xeon).", "r²SCAN single point (13 atoms, 135 k-points): 9 s on 16 vCPUs (Intel Xeon).", "r²SCAN relaxation (13 atoms, 30 k-points, 6 steps): 4 s on 16 vCPUs (AMD EPYC).", "r²SCAN single point with band energies (13 atoms, 30 k-points, bands at 93 k-points): 12 s on 16 vCPUs (Intel Xeon).", "r²SCAN single point with band energies, 2 runs (13 atoms, 30 k-points): 20 s (bands at 34 k-points) and 28 s (bands at 42 k-points) on 4 vCPUs (Intel Xeon).", "r²SCAN+SOC single point with band energies, 2 runs (13 atoms, 24 k-points): 13 s (bands at 13 k-points) and 18 s (with a search for the band edges over many further k-points) on 16 vCPUs (Intel Xeon).", "Together these used 20 vCPU-minutes."]}}